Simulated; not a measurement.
{"formula": "SmRhSn", "space_group": "P-62m", "property": "optical response and colour of a metal", "method": {"name": "r²SCAN", "program": "our DFT code", "known_error": "In our tests on 21 metals, its reflectance near 633 nm missed the measured one by 4 percentage points in the median, but by 19 to 28 in copper, TiN and AuAl₂, and in an earlier test by 38 in VN."}, "notes": ["The spectrum is that of independent particles, without local fields or spin–orbit coupling. The free electrons' damping isn't calculated, but taken as 0.1 eV. The transitions between bands are smeared by 0.1 eV, and their lifetimes, which would smooth peaks and dips, are left out.", "A reflectance is a flat surface's at normal incidence, and the colour is that of its mirror reflection in daylight. They and ε are means over polarisations. The film is free-standing and has that mean ε, and the sunlight is AM1.5G. The sphere is far smaller than the wavelength, and a value for a range is a mean over photon energy. The dip is the lowest clear local minimum from 390 to 750 nm, and its place is only rough.", "The 4f electrons of Sm are held in the core, so every transition from or to them is missing.", "The lowest plasmon is taken as the first energy at which ε₁ rises through zero with an ε₂ under 2, or under 5 if that zero is sharp. The strongest peak of energy loss can lie far higher. Over 8 eV ε₁ often grazes zero, so the plasmon can be many eV wide, and another zero could have counted. Its energy hasn't been tested against measurement.", "The remaining notes are on the crystal's structure and ground state.", "Sm is calculated as trivalent, with its 4f electrons held in the core, so their moment and levels are left out. Its PAW file is pslibrary's, regenerated with an added f projector that was set by agreement with VASP.", "The ground state's values with spin–orbit coupling are our DFT code's without it, plus the changes that VASP finds in r²SCAN, since our DFT code can't add it with our PAW files that hold 4f electrons in the core."], "caution": "The crystal's structure or ground state is in some doubt; see the notes after the results.", "structure": {"cell": {"a": 7.551, "c": 3.948}, "sites": [["Sm", "3f", 0.4101, 0, 0], ["Rh", "1a", 0, 0, 0], ["Rh", "2d", "1/3", "2/3", 0.5], ["Sn", "3g", 0.7438, 0, 0.5]], "relaxed_in": "r²SCAN", "starting_structure": "a calculated one from the Materials Project"}, "values": {"unscreened_plasma_energy_of_free_electrons_eV": 3.31, "least_unscreened_plasma_energy_over_polarisations_eV": 2.73, "polarisation_of_plasmon_and_onset": "along c", "lowest_plasmon_eV": 14.54, "interband_onset_eV": null, "reflectance_percent": {"450 nm": 47, "550 nm": 52, "633 nm": 49, "650 nm": 48}, "permittivity_at_633_nm": {"ε1": 9.1, "ε2": 20}, "dip_in_reflectance": {"wavelength_nm": 430, "reflectance_percent": 45}, "interband_ε2": {"0.5 eV": 38, "0.75 eV": 16, "1 eV": 18, "1.25 eV": 16, "1.5 eV": 21, "2 eV": 20, "3 eV": 15, "5 eV": 8.8}, "colour_CIELAB": {"L*": 76, "a*": -4, "b*": 3, "C*": 5}, "sunlight_absorbed_by_an_opaque_piece_percent": 49, "daylight_through_a_10_nm_film_percent": 21, "width_of_hyperbolic_range_eV": 0.0, "absorption_of_a_small_sphere_in_water_um2_per_um3": {"400 to 700 nm": 12, "700 to 1350 nm": 5.6}, "mean_interband_ε2_from_800_to_2500_nm": 19}, "ground_state": {"method": "r²SCAN", "program": "our DFT code", "energy_above_hull_meV_per_atom": 0, "magnetic_order_without_4f_moments": "none"}, "notes_on_the_results": {"notes": ["The free electrons' plasma energy is 3.31 eV (2.7 across c and 4.2 along c). The plasmon is given for light polarised along c, where the crystal conducts best. That polarisation's ε₁ first rises through zero at 0.88 eV, but with an ε₂ of 21 that is too damped to count as a plasmon. The lowest zero that is sharp, or has little loss, is the plasmon at 14.54 eV.", "Up to 8 eV, the mean ε₂ of the transitions between bands has local peaks of 22 at 2.3 eV and 19 at 3.2 eV. For light polarised along c, the ε₂ of the transitions between bands is already over 1 at 0.3 eV, the lowest energy that is looked at, so no onset is given. A clear window, in which it stays under 1 just above the plasmon, is looked for only where the plasmon lies under 5 eV.", "At 633 nm, depending on the polarisation, it reflects 48% across c and 51% along c, a contrast of 4 points by the unrounded values.", "The absorption of a small sphere of it in water has no strong, clear peak between 0.5 and 5 eV, but rises to 60 μm² per μm³ by 5 eV. The sphere's plasmon needs ε₁ near −3.5 and a small ε₂.", "From 2.66 eV to 3.12 eV, ε₁ is negative for one polarisation and positive for another, and that is the widest of several such stretches. But to count as hyperbolic it has to be larger in size than ε₂ in both, and no such range is 0.05 eV wide. Within that stretch it comes nearest at 2.88 eV, where ε is 5.9 + 13i across c and −2.3 + 16i along c.", "The remaining notes are on the crystal's structure and ground state.", "Learned potentials relaxed some other structures of this formula and put them higher, and DFT didn't calculate them, so one may still be lower."]}, "run_times": {"this_property": ["Our DFT code, r²SCAN single point with independent-particle optics (9 atoms, 396 k-points, 86 empty bands): 25 min on 4 vCPUs (AMD EPYC)."]}}